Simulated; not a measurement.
{"formula": "Sr4Ru3O10", "space_group": "I4/mmm", "property": "magnetic moments under pressure", "method": {"name": "r²SCAN, from cells of slightly less and more volume with the shape and atoms relaxed, at 0 K", "program": "dft", "known_error": "In our tests of r²SCAN on three strongly magnetic metals, the net moment's fall with pressure was within 12% of the measured one in two of them, but three times too small in YFe₂, and in 29 crystals whose d ln m/d ln V was 1 or more, another meta-GGA found no magnetic order in half, and typically differed by a factor of two in the rest."}, "notes": ["The remaining notes are on the crystal's structure and ground state.", "Without a U, r²SCAN can turn an insulating oxide or halide with moments into a metal.", "r²SCAN can give a metal moments that are too large, or that the real one lacks, and can choose the wrong order."], "caution": "The crystal's structure or ground state is in some doubt; see the notes after the results.", "values": {"log_moment_slope_with_log_volume": 0.34, "hydrostatic_bulk_modulus_GPa": 164}, "structure": {"cell": {"a": 3.929, "c": 28.294}, "sites": [["Sr", "4e", 0, 0, 0.2975], ["Sr", "4e", 0, 0, 0.4309], ["Ru", "2a", 0, 0, 0], ["Ru", "4e", 0, 0, 0.1407], ["O", "4c", 0, 0.5, 0], ["O", "4e", 0, 0, 0.0691], ["O", "4e", 0, 0, 0.2113], ["O", "8g", 0, 0.5, 0.1393]], "relaxed_in": "r²SCAN", "starting_structure": "a calculated one from the Alexandria database"}, "ground_state": {"method": "r²SCAN", "program": "dft", "energy_above_hull_meV_per_atom": 11, "magnetic_order": "ferromagnetic", "kind_of_order_is_decided_in_this_method": false}, "notes_on_the_results": {"notes": ["With 2% less and more volume (steps of 0.02 in ln V), and the shape and atoms relaxed, in the same magnetic order, the pressure changes by +3.44 and −3.13 GPa, which is a bulk modulus of 164 GPa. Each 1% of volume changes a by 0.32% and c by 0.37%.", "The integral of the spin density's size, which is 0.37 μB per atom, changes by −0.73% when squeezed and by +0.62% when stretched, so d ln m/d ln V is 0.34. The net moment changes by −0.036 and +0.028 μB per formula unit.", "The remaining notes are on the crystal's structure and ground state.", "The crystal lies 11 meV per atom above another structure of this formula, a measured one (COD 1531229) in space group Cmce.", "The magnetic order is undecided, since the lowest states are too close to rank with confidence.", "The ground state leaves out spin–orbit coupling, which is strong on Ru, and can change or remove the moments, and with them the order and any gap."]}, "run_times": {"this_property": ["r²SCAN relaxation in a fixed cell, 5 runs (17 atoms, 400 k-points, spin-polarised): from 27 s (4 steps) to 44 s (5 steps) on 16 vCPUs (AMD EPYC), summing to 3.0 min."]}}